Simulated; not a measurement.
{"molecule": "AsH2(NHtBu)", "what": "How (tert-butylamino)arsine ionises, takes up an electron and breaks into ions, in the gas", "formula": "C4H12AsN", "ligands": {"NHtBu": "tert-butylamido"}, "about": "Each species is calculated as one molecule in vacuum, in its lowest form found. Molecules are chosen to fill series, and some have never been made.", "series": ["The ions of MH2(NHtBu), in the gas", "The ions of As(NHtBu)X2, in the gas", "The ions of AsH2X, in the gas", "Ions by the loss of H from MH2(NHtBu), in the gas", "Ions by the loss of X from As(NHtBu)X2, in the gas", "Ions by the loss of H from AsH2X, in the gas", "Ions by the loss of NHtBu from MH2(NHtBu), in the gas", "Ions by the loss of NHtBu from As(NHtBu)X2, in the gas", "Ions by the loss of X from AsH2X, in the gas"], "method": {"program": "PySCF 2.15.1, with density fitting. Our own code converges most of its orbitals, by direct minimisation, moves the atoms, and does some of its sums in a faster order.", "structures": "Relaxed in ωB97X-D3(BJ) and def2-TZVP (def2-SVP on C and H past 12 atoms), with core potentials beyond Kr, and with diffuse s and p functions for an anion. Differences of its forces gave the harmonic vibrations. Hirshfeld's charges and spins rest on spherical, spin-restricted Hartree–Fock atoms in their ground configurations, with fractional fillings.", "search": "A neutral's shapes, conformers and spins were searched with the learned potential OrbMol-v2, and then with DFT. Each ion was relaxed in its likely spins, first in def2-SVP, from the neutral's structure, from forms that the potential proposed and, with up to 8 atoms, from stretched and bent ones. It's the lowest form that any start reached, even if its bonds changed. Other isomers weren't searched for, and may lie lower.", "energies": "Differences of single points on those structures, with all electrons and scalar relativity (X2C), in x2c-TZVPPall with diffuse s, p and d functions (on H, x2c-TZVPall with a diffuse s). Each electronic state is the lowest found in ωB97X-D3(BJ), and the other methods start from it. Open shells are unrestricted, and so is a singlet where that was found to lower it. The main method is ωB97M-V, whose VV10 term is added after convergence, and B2GP-PLYP is a double hybrid. Each species has the spin that is lowest in ωB97M-V, unless all three other functionals put another lower. PBE0, and r²SCAN more so, tend to spread a hole or an extra electron too widely, which makes such ions too stable. An anion counts only if it holds its electron, in ωB97M-V and at its own structure, since the energy of one that doesn't depends on the basis.", "CCSD(T)": "On BHandHLYP's determinant of the same state, in x2c-QZVPPall with diffuse s to f functions (on H, x2c-TZVPPall with diffuse s and p). The empty orbitals are cut to the natural ones with fillings over about 10⁻⁴, and MP2 adds the rest. The valence is correlated, with the outer core of groups 1 to 12 and the filled d shell of groups 13 and 14. It isn't extrapolated to a complete basis.", "shared_terms": "Every method's value includes the same spin–orbit shift, from two-component X2C with Boettger's screening, in a split-valence basis, with 30% exact and 70% non-collinear Slater exchange, whose spin part is scaled where a transition metal's spin would otherwise change. In tests that scaling itself lowered a state by up to 0.14 eV (2% of an ionisation energy), and which states had it isn't recorded. The shift can also miss much of a degenerate level's lowering, which matters most in small radicals of heavy metals. Adiabatic values and thresholds are for 0 K, with the same unscaled zero-point energies. Vertical ones have none. An affinity is positive where the anion lies below the neutral.", "neutrals_whose_search_was_refined_in_PBE0-D3(BJ)_in_dft": ["AsH2(NHtBu)", "AsH2", "NHtBu"]}, "checks_against_measurements": ["On 58 measured vertical ionisation energies of main-group molecules (all closed-shell, and mostly halides, hydrides and organics), ωB97M-V is off by a mean of 0.14 eV (1.3%), which passes the limit of 3% that was set beforehand, as do its trends. It had no case like this one, so this counts as unchecked.", "On 34 measured adiabatic ionisation energies of main-group molecules (mostly small hydrides, halides and alkyls, and none of Ga, In, Sn or Zn), ωB97M-V is off by a mean of 0.16 eV (1.6%), which passes the limit of 3% that was set beforehand, as do its trends. It had no case like this one, so this counts as unchecked.", "On 16 measured thresholds of dissociative ionisation (of halomethanes, three hydrides and three carbonyls), ωB97M-V is off by a mean of 0.25 eV (2.1%), which passes the limit of 3% that was set beforehand, as do its trends. It had no case like this one, so this counts as unchecked.", "Vertical affinities and the other thresholds have no check of their own."], "check_of_the_search": "120 of these molecules, of up to 25 atoms, were drawn at random and calculated again from other starts, with twice the search. Of 63 main-group ones, 59 kept their ionisation energies and adiabatic affinity within 0.05 eV (about 0.5% of an ionisation energy), and in 1 a value changed by over 0.2 eV or only one search found the ion. Of 57 with a transition metal, 54 kept their ionisation energies and adiabatic affinity within 0.05 eV (about 0.5% of an ionisation energy), and in none a value changed by over 0.2 eV or only one search found the ion.", "check_in_a_second_code": "Psi4 1.11 repeated ωB97M-V's single points for 56 small molecules drawn at random, from its own first guess and with no search for the electronic state. Of 99 adiabatic ionisation energies and affinities, 88 agree within 0.02 eV (about 0.2% of an ionisation energy, or 1% of an affinity), and 9 differ by over 0.1 eV. In 8 of those Psi4's total energies are the higher, as they would be if it stopped in a higher state. The median difference is 0.3 meV. ", "ionisation": {"vertical_ionisation_energy": {"eV": {"ωB97M-V": 8.71, "PBE0-D3(BJ)": 8.54, "r²SCAN-D4": 8.45, "B2GP-PLYP-D3(BJ)": 8.72, "CCSD(T)": 8.8}, "agreement": "They agree on its sign, and span 0.35 eV (4% of ωB97M-V's).", "of_which_eV": {"spin–orbit": 0.0}}, "adiabatic_ionisation_energy": {"eV": {"ωB97M-V": 7.91, "PBE0-D3(BJ)": 7.73, "r²SCAN-D4": 7.64, "B2GP-PLYP-D3(BJ)": 7.88, "CCSD(T)": 7.98}, "agreement": "They agree on its sign, and span 0.34 eV (4% of ωB97M-V's).", "of_which_eV": {"zero-point": -0.02, "spin–orbit": 0.0}}, "the_ion's_relaxation_from_the_neutral's_structure_in_ωB97M-V_eV": -0.77, "the_orbital_that_is_emptied_in_ωB97M-V": {"percent_on": {"N 2p": 71, "C 2p": 11, "H 1s": 10}, "rms_radius_Å": 1.6, "without_that_electron_it_is_a": "doublet"}}, "attachment": {"notes": ["At the neutral's structure, AsH2(NHtBu)⁻ isn't bound in these calculations, so no vertical affinity is given.", "No form of AsH2(NHtBu)⁻ was found that holds its electron and lies less than 1 eV above AsH2(NHtBu), in ωB97X-D3(BJ) and without zero-point energy."]}, "breaking": {"a_threshold_is": "The least energy that an electron has to bring, for two parts at rest in their lowest forms. An ion can appear later than that, since no barrier or rate of breaking is calculated, and attachment happens only at the molecule's resonances, which aren't calculated either. A negative threshold means that the step gives out energy. To break a bond into neutrals or an ion pair, an electron usually has to excite the molecule first, which can take several eV more than the energy given. Only the breaks that are listed were calculated, and another, such as one within a ligand or the loss of H2 or HX, may need less.", "breaks": [{"parts": [{"species": "AsH(NHtBu)", "name": "(tert-butylamido)hydridoarsenic", "spins": {"AsH(NHtBu)": "doublet", "AsH(NHtBu)⁺": "singlet", "AsH(NHtBu)⁻": "singlet"}, "in_ωB97M-V_eV": {"adiabatic ionisation energy": 6.73, "adiabatic electron affinity": 0.88}}, {"species": "H", "name": "hydrogen atom", "spins": {"H": "doublet", "H⁺": "singlet", "H⁻": "singlet"}, "in_ωB97M-V_eV": {"adiabatic ionisation energy": 13.45, "adiabatic electron affinity": 0.76}}], "thresholds": [{"bond dissociation energy at 0 K": "AsH2(NHtBu) → AsH(NHtBu) + H", "eV": {"ωB97M-V": 2.83, "PBE0-D3(BJ)": 2.73, "r²SCAN-D4": 2.73, "B2GP-PLYP-D3(BJ)": 2.75, "CCSD(T)": 2.87}, "agreement": "They agree on its sign, and span 0.14 eV (5% of ωB97M-V's).", "of_which_eV": {"zero-point": -0.26, "spin–orbit": 0.0}}, {"dissociative ionisation": "e⁻ + AsH2(NHtBu) → AsH(NHtBu)⁺ + H + 2 e⁻", "eV": {"ωB97M-V": 9.55, "PBE0-D3(BJ)": 9.49, "r²SCAN-D4": 9.5, "B2GP-PLYP-D3(BJ)": 9.4, "CCSD(T)": 9.53}, "agreement": "They agree on its sign, and span 0.15 eV (2% of ωB97M-V's).", "of_which_eV": {"zero-point": -0.21, "spin–orbit": 0.0}, "dissociation_energy_of_AsH2(NHtBu)⁺_into_these_in_ωB97M-V_eV": 1.64}, {"dissociative ionisation": "e⁻ + AsH2(NHtBu) → AsH(NHtBu) + H⁺ + 2 e⁻", "eV": {"ωB97M-V": 16.28, "PBE0-D3(BJ)": 16.37, "r²SCAN-D4": 16.34, "B2GP-PLYP-D3(BJ)": 16.33, "CCSD(T)": 16.47}, "agreement": "They agree on its sign, and span 0.19 eV (1% of ωB97M-V's).", "of_which_eV": {"zero-point": -0.26, "spin–orbit": 0.0}, "dissociation_energy_of_AsH2(NHtBu)⁺_into_these_in_ωB97M-V_eV": 8.37}, {"dissociative attachment": "e⁻ + AsH2(NHtBu) → AsH(NHtBu)⁻ + H", "eV": {"ωB97M-V": 1.95, "PBE0-D3(BJ)": 1.93, "r²SCAN-D4": 1.93, "B2GP-PLYP-D3(BJ)": 1.95, "CCSD(T)": 1.92}, "agreement": "They agree on its sign, and span 0.03 eV (2% of ωB97M-V's).", "of_which_eV": {"zero-point": -0.3, "spin–orbit": 0.0}}, {"dissociative attachment": "e⁻ + AsH2(NHtBu) → AsH(NHtBu) + H⁻", "eV": {"ωB97M-V": 2.07, "PBE0-D3(BJ)": 2.15, "r²SCAN-D4": 2.05, "B2GP-PLYP-D3(BJ)": 2.24, "CCSD(T)": 2.14}, "agreement": "They agree on its sign, and span 0.19 eV (9% of ωB97M-V's).", "of_which_eV": {"zero-point": -0.26, "spin–orbit": 0.0}}, {"ion pair": "e⁻ + AsH2(NHtBu) → AsH(NHtBu)⁺ + H⁻ + e⁻", "eV": {"ωB97M-V": 8.79, "PBE0-D3(BJ)": 8.91, "r²SCAN-D4": 8.82, "B2GP-PLYP-D3(BJ)": 8.89, "CCSD(T)": 8.81}, "agreement": "They agree on its sign, and span 0.12 eV (1% of ωB97M-V's).", "of_which_eV": {"zero-point": -0.21, "spin–orbit": 0.0}}]}, {"parts": [{"species": "AsH2", "name": "arsenic dihydride", "spins": {"AsH2": "doublet", "AsH2⁺": "singlet", "AsH2⁻": "singlet"}, "in_ωB97M-V_eV": {"adiabatic ionisation energy": 9.31, "adiabatic electron affinity": 1.19}}, {"species": "NHtBu", "name": "tert-butylaminyl radical", "spins": {"NHtBu": "doublet", "NHtBu⁺": "singlet", "NHtBu⁻": "singlet"}, "in_ωB97M-V_eV": {"adiabatic ionisation energy, to NHtBu⁺ (rearranged)": 4.91, "adiabatic electron affinity": 0.74}, "notes": ["NHtBu⁺ has 1 stretched or broken C–C bond (2.46 Å) and 1 new C–N contact at a bonding distance (1.47 Å).", "In the search's def2-SVP, the lowest form with the neutral's bonds is a triplet 4.4 eV higher, which may not be a minimum."]}], "thresholds": [{"bond dissociation energy at 0 K": "AsH2(NHtBu) → AsH2 + NHtBu", "eV": {"ωB97M-V": 2.5, "PBE0-D3(BJ)": 2.44, "r²SCAN-D4": 2.28, "B2GP-PLYP-D3(BJ)": 2.52, "CCSD(T)": 2.52}, "agreement": "They agree on its sign, and span 0.24 eV (10% of ωB97M-V's).", "of_which_eV": {"zero-point": -0.23, "spin–orbit": 0.0}}, {"dissociative ionisation": "e⁻ + AsH2(NHtBu) → AsH2⁺ + NHtBu + 2 e⁻", "eV": {"ωB97M-V": 11.81, "PBE0-D3(BJ)": 11.93, "r²SCAN-D4": 11.95, "B2GP-PLYP-D3(BJ)": 11.86, "CCSD(T)": 11.87}, "agreement": "They agree on its sign, and span 0.14 eV (1% of ωB97M-V's).", "of_which_eV": {"zero-point": -0.23, "spin–orbit": -0.01}, "dissociation_energy_of_AsH2(NHtBu)⁺_into_these_in_ωB97M-V_eV": 3.89}, {"dissociative ionisation": "e⁻ + AsH2(NHtBu) → AsH2 + NHtBu⁺ (rearranged) + 2 e⁻", "eV": {"ωB97M-V": 7.41, "PBE0-D3(BJ)": 7.38, "r²SCAN-D4": 7.32, "B2GP-PLYP-D3(BJ)": 7.43, "CCSD(T)": 7.56}, "agreement": "They agree on its sign, and span 0.24 eV (3% of ωB97M-V's).", "of_which_eV": {"zero-point": -0.12, "spin–orbit": 0.0}, "dissociation_energy_of_AsH2(NHtBu)⁺_into_these_in_ωB97M-V_eV": -0.5}, {"dissociative attachment": "e⁻ + AsH2(NHtBu) → AsH2⁻ + NHtBu", "eV": {"ωB97M-V": 1.31, "PBE0-D3(BJ)": 1.27, "r²SCAN-D4": 1.12, "B2GP-PLYP-D3(BJ)": 1.39, "CCSD(T)": 1.3}, "agreement": "They agree on its sign, and span 0.27 eV (21% of ωB97M-V's).", "of_which_eV": {"zero-point": -0.25, "spin–orbit": 0.0}}, {"dissociative attachment": "e⁻ + AsH2(NHtBu) → AsH2 + NHtBu⁻", "eV": {"ωB97M-V": 1.76, "PBE0-D3(BJ)": 1.83, "r²SCAN-D4": 1.65, "B2GP-PLYP-D3(BJ)": 1.79, "CCSD(T)": 1.71}, "agreement": "They agree on its sign, and span 0.18 eV (10% of ωB97M-V's).", "of_which_eV": {"zero-point": -0.28, "spin–orbit": 0.0}}, {"ion pair": "e⁻ + AsH2(NHtBu) → AsH2⁻ + NHtBu⁺ (rearranged) + e⁻", "eV": {"ωB97M-V": 6.22, "PBE0-D3(BJ)": 6.21, "r²SCAN-D4": 6.16, "B2GP-PLYP-D3(BJ)": 6.31, "CCSD(T)": 6.34}, "agreement": "They agree on its sign, and span 0.18 eV (3% of ωB97M-V's).", "of_which_eV": {"zero-point": -0.13, "spin–orbit": 0.0}}]}], "notes": ["In ωB97M-V the lowest dissociative ionisation here is e⁻ + AsH2(NHtBu) → AsH2 + NHtBu⁺ (rearranged) + 2 e⁻, at 7.41 eV. It's the lowest in the other methods too.", "Of the thresholds given, the lowest whose ion keeps its own bonds is e⁻ + AsH2(NHtBu) → AsH(NHtBu)⁺ + H + 2 e⁻, at 9.55 eV.", "In ωB97M-V the form found of AsH2(NHtBu)⁺ lies 0.50 eV above AsH2 and NHtBu⁺ (rearranged), so it's at best metastable, and a loose complex of those would be lower.", "In ωB97M-V the lowest dissociative attachment here is e⁻ + AsH2(NHtBu) → AsH2⁻ + NHtBu, at 1.31 eV. It's the lowest in the other methods too."]}, "structures": [{"species": "AsH2(NHtBu)", "spin": "singlet", "in_ωB97X-D3(BJ)": {"parts": [{"part": "As", "count": 1, "Hirshfeld_charge_e": 0.15}, {"part": "H", "count": 1, "distances_Å": {"As–H": 1.531}, "Hirshfeld_charge_e": -0.04}, {"part": "H", "count": 1, "distances_Å": {"As–H": 1.521}, "Hirshfeld_charge_e": -0.02}, {"part": "NHtBu", "count": 1, "distances_Å": {"As–N": 1.837}, "Hirshfeld_charge_e": -0.09}], "angles_degrees": {"H–As–H": [92], "H–As–N": [98, 102]}, "zero_point_energy_eV": 4.241, "atoms_Å": "As 0.000 0.000 0.000; H 0.771 -1.009 -0.856; H -0.075 -0.966 1.172; C -1.639 -1.765 -2.571; C -2.269 -1.459 -1.204; C -3.776 -1.226 -1.372; C -2.038 -2.627 -0.243; N -1.717 -0.223 -0.613; H -0.550 -1.906 -2.481; H -1.820 -0.937 -3.276; H -2.064 -2.683 -3.008; H -4.263 -2.105 -1.823; H -4.245 -1.022 -0.397; H -3.966 -0.362 -2.032; H -0.967 -2.860 -0.141; H -2.438 -2.390 0.755; H -2.543 -3.531 -0.618; H -1.981 0.587 -1.159"}}, {"species": "AsH2(NHtBu)⁺", "spin": "doublet", "⟨S²⟩_in_ωB97M-V": 0.76, "starts_relaxed": {"by the learned potential": 26, "by DFT": 2}, "in_ωB97X-D3(BJ)": {"parts": [{"part": "As", "count": 1, "Hirshfeld_charge_e": 0.42, "Hirshfeld_spin": 0.26}, {"part": "H", "count": 2, "distances_Å": {"As–H": 1.511}, "Hirshfeld_charge_e": 0.05, "Hirshfeld_spin": 0.03}, {"part": "NHtBu", "count": 1, "distances_Å": {"As–N": 1.826}, "Hirshfeld_charge_e": 0.48, "Hirshfeld_spin": 0.66}], "angles_degrees": {"H–As–H": [101], "H–As–N": [96, 99]}, "zero_point_energy_eV": 4.217, "atoms_Å": "As 0.000 0.000 0.000; H 1.094 0.929 -0.473; H 0.773 -1.288 0.142; C -1.298 -1.753 -3.472; C -1.660 -1.377 -2.024; C -3.087 -0.799 -1.953; C -1.490 -2.559 -1.077; N -0.739 -0.291 -1.644; H -0.270 -2.140 -3.538; H -1.400 -0.891 -4.150; H -1.988 -2.536 -3.816; H -3.798 -1.572 -2.279; H -3.343 -0.502 -0.924; H -3.204 0.071 -2.617; H -0.470 -2.969 -1.116; H -1.740 -2.290 -0.036; H -2.181 -3.360 -1.373; H -0.806 0.528 -2.248"}}], "run_times": ["ωB97X-D3(BJ) relaxations of a neutral species, with its vibrations, and its single points in four functionals and with spin–orbit coupling, and its ions at that structure, its Hartree–Fock orbitals and its dipole in small fields, in PySCF, 2 runs (17 to 18 atoms): 663 to 822 s each on 8 vCPUs (AMD EPYC).", "CCSD(T) in a quadruple-zeta basis, in PySCF, 9 runs (17 to 18 atoms): 341 to 2,510 s each on 16 vCPUs (AMD EPYC, Intel Xeon).", "search over the ions' shapes, conformers and spins, with the learned potential OrbMol-v2, 4 runs (3 to 18 atoms): 16 to 97 s each on 4 vCPUs (AMD EPYC, Intel Xeon).", "ωB97X-D3(BJ) relaxations of a cation, with its vibrations, and its single points in four functionals and with spin–orbit coupling, in PySCF, 2 runs (17 to 18 atoms): 660 to 1,412 s each on 8 vCPUs (AMD EPYC).", "ωB97X-D3(BJ) relaxations of an anion, in PySCF (18 atoms): 369 s on 8 vCPUs (AMD EPYC).", "search over shapes, conformers and spins, with the learned potential OrbMol-v2 (17 atoms): 45 s on 4 vCPUs (AMD EPYC).", "ωB97X-D3(BJ) relaxations of an anion, with its vibrations, and its single points in four functionals and with spin–orbit coupling, in PySCF (17 atoms): 683 s on 8 vCPUs (AMD EPYC).", "ωB97X-D3(BJ) relaxations of a neutral species, with its vibrations, and its single points in four functionals and with spin–orbit coupling, and its ions at that structure, its Hartree–Fock orbitals and its dipole in small fields, in PySCF, 3 runs (1 to 15 atoms): 6 to 925 s each on 4 vCPUs (AMD EPYC).", "CCSD(T) in a quadruple-zeta basis, in PySCF, 6 runs (1 to 3 atoms): 4 to 17 s each on 4 vCPUs (AMD EPYC, Intel Xeon).", "ωB97X-D3(BJ) relaxations of a cation, with its vibrations, and its single points in four functionals and with spin–orbit coupling, in PySCF, 3 runs (1 to 15 atoms): 4 to 662 s each on 4 vCPUs (AMD EPYC).", "ωB97X-D3(BJ) relaxations of an anion, with its vibrations, and its single points in four functionals and with spin–orbit coupling, in PySCF, 3 runs (1 to 15 atoms): 4 to 408 s each on 4 vCPUs (AMD EPYC).", "CCSD(T) in a quadruple-zeta basis, in PySCF, 6 runs (15 atoms): 171 to 1,075 s each on 8 vCPUs (AMD EPYC)."]}